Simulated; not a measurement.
{"formula": "K3Na4Hg4", "space_group": "Immm", "property": "Bader charges", "method": {"name": "r²SCAN, with Bader's analysis of the density", "program": "our DFT code", "known_error": "In our tests on over 100 crystals, our DFT code's and VASP's mean charges of an element differed by 0.01 e in the median, and by about 0.3 e at most, in perchlorates, where our DFT code's match a calculation with all the electrons."}, "notes": ["Sites are numbered by element in the order of the structure's list, and are given only where an element's atoms differ by 0.05 e or more.", "A Bader charge is not an oxidation state: in a salt it's usually smaller, and in an alloy it also counts how the atoms share the space.", "Our own script averages the atoms' charges, and gives any maximum of the density on a bond between two like atoms of a non-metal or metalloid to those atoms.", "Electrons between the atoms, as in an electride, count as an atom's unless the density has a maximum there.", "The values leave out spin–orbit coupling."], "structure": {"cell": {"a": 5.094, "b": 8.784, "c": 17.12}, "sites": [["K", "2a", 0, 0, 0], ["K", "4j", 0.5, 0, 0.3772], ["Na", "8l", 0, 0.3009, 0.3269], ["Hg", "4h", 0, 0.1674, 0.5], ["Hg", "4i", 0, 0, 0.2196]], "relaxed_in": "r²SCAN", "starting_structure": "a calculated one from the Alexandria database"}, "values": {"mean_charges_e": {"K": 0.7, "Na": 0.69, "Hg": -1.21}, "charges_of_unlike_sites_e": {"Hg1": -0.95, "Hg2": -1.48}, "mean_basin_volumes_Å3": {"K": 26.5, "Na": 13.8, "Hg": 62.1}}, "ground_state": {"method": "r²SCAN", "program": "our DFT code", "energy_above_hull_meV_per_atom": 19, "magnetic_order": "none"}, "run_times": {"this_property": ["Our DFT code, r²SCAN single point with Bader charges (11 atoms, 240 k-points): 68 s on 4 vCPUs (Intel Xeon)."]}}